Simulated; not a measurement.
{"formula": "Tl3InCr2Se6", "space_group": "C2/m", "property": "electric field gradients and quadrupole couplings", "method": {"name": "r²SCAN+rVV10", "program": "dft", "known_error": "In our tests on 74 crystals, none a known magnet or with a U, 83 quadrupole couplings lay typically 10% from the measured ones, but small ones can be far off, and in four salts with nearly degenerate d orbitals Fe's Mössbauer splittings were mostly 1.6 to 3 times too large."}, "notes": ["The gradients are for atoms at rest. Vzz is the tensor's principal value of largest size. A coupling is the size of eQVzz/h, for the isotope's tabulated quadrupole moment Q (Stone, IAEA, INDC(NDS)-0833, 2021). A site's number counts its element's sites in the structure's order.", "Spin–orbit coupling is left out, which can move the gradients at and beside Tl and In. In our tests it moved some heavy elements' by next to nothing, and Bi's in Bi₂Se₃ by over half.", "We haven't compared a gradient at Tl1 and Tl2 with measurement, so the known error doesn't cover it.", "The gradients are those of the magnetic state, whose order, uneven filling of the orbitals or slight distortion can give a site a gradient or an asymmetry that the structure's symmetry forbids. Where it makes a site's atoms differ, the largest is given. An NQR line leaves out the hyperfine field of that order, which would split it.", "The remaining notes are on the crystal's structure and ground state.", "Without a U, r²SCAN+rVV10 can turn an insulating sulfide or selenide with moments into a metal, as r²SCAN did GaV₄S₈ in our tests, though most such metals had no gap in HSE06 either.", "r²SCAN+rVV10 can give a metal moments that are too large, or that the real one lacks, and can choose the wrong order."], "caution": "Some of these results are doubtful; see the notes after them.", "structure": {"cell": {"a": 6.684, "b": 11.574, "c": 7.856, "beta": 106.37}, "sites": [["Tl", "2a", 0, 0, 0], ["Tl", "4g", 0, 0.3412, 0], ["In", "2d", 0, 0.5, 0.5], ["Cr", "4h", 0, 0.167, 0.5], ["Se", "4i", 0.2086, 0, 0.6816], ["Se", "8j", 0.2394, 0.3236, 0.6892]], "relaxed_in": "r²SCAN+rVV10", "starting_structure": "a calculated one from the Alexandria database"}, "values": {"sites": {"Tl1": {"Vzz_1e21_V_per_m2": -11.8, "asymmetry": 0.0}, "Tl2": {"Vzz_1e21_V_per_m2": -9.92, "asymmetry": 0.33}, "In": {"Vzz_1e21_V_per_m2": -2.7, "asymmetry": 0.95, "Vzz_axis": "at 16° to its shortest bond (to Se)", "isotope": "115In", "quadrupole_coupling_size_MHz": 50.4, "highest_NQR_line_MHz": 7.75}, "Cr": {"Vzz_1e21_V_per_m2": 0.66, "asymmetry": 0.45, "isotope": "53Cr", "quadrupole_coupling_size_MHz": 2.38, "highest_NQR_line_MHz": 1.23}, "Se1": {"Vzz_1e21_V_per_m2": 3.66, "asymmetry": 0.27}, "Se2": {"Vzz_1e21_V_per_m2": 2.33, "asymmetry": 0.44}}}, "ground_state": {"method": "r²SCAN+rVV10", "program": "dft", "energy_above_hull_meV_per_atom": 21, "magnetic_order": "ferromagnetic"}, "notes_on_the_results": {"notes": ["By Löwdin's projections, In's p orbital along the axis of Vzz holds 0.56 electrons, and the two across it 0.54 each on average. These counts move charge from anions to cations, so they compare only between sites with like neighbours, and to about 0.03 electron. In our tests an imbalance of under 0.2 electron followed the gradient poorly.", "At Tl1, Tl2, Cr, Se1 and Se2, a coarser mesh of k-points may change the gradient by up to a quarter, or by 0.04 × 10²¹ V/m² where it is small.", "Where the asymmetry is near 1, Vzz's sign and axis say little."]}, "run_times": {"this_property": ["r²SCAN+rVV10 single point with electric field gradients, 2 runs (12 atoms, spin-polarised): 87 s (360 k-points) and 2.1 min (648 k-points) on 16 vCPUs (Intel Xeon).", "r²SCAN+rVV10 single point (12 atoms, 360 k-points, spin-polarised): 45 s on 16 vCPUs (AMD EPYC).", "Together these used 69 vCPU-minutes."]}}